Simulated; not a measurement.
{"formula": "BaSrIn6", "space_group": "P-6m2", "property": "electric field gradients and quadrupole couplings", "method": {"name": "r²SCAN", "program": "dft", "known_error": "In our tests on 74 crystals, 83 quadrupole couplings of various elements lay typically 10% from the measured ones, and within 25% four times in five, though small ones can be far off."}, "notes": ["The gradients are for atoms at rest. Vzz is the tensor's principal value of largest size. A coupling is the size of eQVzz/h, for the isotope's tabulated quadrupole moment Q (Stone, IAEA, INDC(NDS)-0833, 2021). A site's number counts its element's sites in the structure's order.", "Spin–orbit coupling is left out, which can move the gradients at and beside In. In our tests it moved some heavy elements' by next to nothing, and Bi's in Bi₂Se₃ by over half."], "caution": "Some of these results are doubtful; see the notes after them.", "values": {"sites": {"Ba": {"Vzz_1e21_V_per_m2": -2.12, "asymmetry": 0.0, "isotope": "137Ba", "quadrupole_coupling_size_MHz": 12.1, "highest_NQR_line_MHz": 6.04}, "Sr": {"Vzz_1e21_V_per_m2": -1.09, "asymmetry": 0.0, "isotope": "87Sr", "quadrupole_coupling_size_MHz": 8.06, "highest_NQR_line_MHz": 1.34}, "In1": {"Vzz_1e21_V_per_m2": 2.78, "asymmetry": 0.47, "Vzz_axis": "at right angles to c", "isotope": "115In", "quadrupole_coupling_size_MHz": 51.8, "highest_NQR_line_MHz": 8.48}, "In2": {"Vzz_1e21_V_per_m2": -0.84, "asymmetry": 0.25, "Vzz_axis": "along c", "isotope": "115In", "quadrupole_coupling_size_MHz": 15.6, "highest_NQR_line_MHz": 2.59}}}, "structure": {"cell": {"a": 7.543, "c": 4.99}, "sites": [["Ba", "1a", 0, 0, 0], ["Sr", "1d", "1/3", "2/3", 0.5], ["In", "3j", 0.5209, 0.4791, 0], ["In", "3k", 0.808, 0.192, 0.5]], "relaxed_in": "r²SCAN", "starting_structure": "a calculated one from the Alexandria database"}, "ground_state": {"method": "r²SCAN", "program": "dft", "energy_above_hull_meV_per_atom": 101, "magnetic_order": "none"}, "notes_on_the_results": {"notes": ["At In1, a coarser mesh of k-points changes the gradient by 8%.", "At In2, a coarser mesh of k-points changes the gradient by 21%.", "By Löwdin's projections, In1's p orbital along the axis of Vzz holds 0.63 electrons, and the two across it 0.64 each on average; In2's p orbital along the axis of Vzz holds 0.63 electrons, and the two across it 0.65 each on average. These counts move charge from anions to cations, so they compare only between sites with like neighbours, and to about 0.03 electron. In our tests an imbalance of under 0.2 electron followed the gradient poorly.", "At Ba and Sr, a coarser mesh of k-points may change the gradient by up to a quarter, or by 0.04 × 10²¹ V/m² where it is small."]}, "run_times": {"this_property": ["r²SCAN single point with electric field gradients (8 atoms, 2,057 k-points): 22 s on 16 vCPUs (AMD EPYC).", "r²SCAN single point with electric field gradients (8 atoms, 1,053 k-points): 37 s on 4 vCPUs (AMD EPYC).", "r²SCAN single point (8 atoms, 490 k-points): 32 s on 4 vCPUs (AMD EPYC).", "Together these used 10 vCPU-minutes."]}}